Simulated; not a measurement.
{"formula": "Sr3LaTe4", "space_group": "Cmmm", "property": "relaxed structure and formation energy", "method": {"name": "r²SCAN+rVV10", "program": "dft"}, "notes": ["A learned potential took the relaxation's first steps, and DFT finished it. No distortion of lower symmetry was looked for, except any that an order of spins or orbitals brings, so the crystal may be unstable against one.", "The values with spin–orbit coupling rest on a further run, with no atom moved. All the others leave it out.", "The hull is built from a list of measured and predicted phases of these elements, in the same method. Most of those were relaxed by a learned potential and then loosely by DFT, which in a few left the potential's cell as it was.", "The states at the Fermi level are averaged over about 0.1 eV.", "A label such as Sr1 counts that element's sites, in the structure's order.", "The formation energy is relative to fcc Sr (ferromagnetic in r²SCAN+rVV10, unlike the real metal; the moments lower that metal by about 8 meV per Sr atom), double hcp La and trigonal Te.", "Our list of phases has no other structure of this formula, so none was compared."], "values": {"formation_energy_eV_per_atom": -1.958, "energy_above_hull_meV_per_atom": 33, "cohesive_energy_eV_per_atom": 4.47, "band_gap_eV": 0.0, "states_at_fermi_level_per_eV_per_atom": 0.31, "unenhanced_sommerfeld_coefficient_mJ_per_K2_per_mol_of_atoms": 0.73, "density_g_per_cm3": 5.28, "volume_Å3_per_atom": 35.83, "magnetic_order": "none", "formation_energy_with_spin_orbit_eV_per_atom": -1.95, "band_gap_with_spin_orbit_eV": 0.0, "states_at_fermi_level_with_spin_orbit_per_eV_per_atom": 0.31, "dimensions_of_bonding": 3, "is_polar": false, "nearest_neighbours_Å": {"La–Te": 3.27, "Sr–Te": 3.3}, "neighbours": {"Sr1": "6 Te (4 at 3.32 and 2 at 3.33 Å) [SrTe₆ octahedron]", "Sr2": "6 Te at 3.30 Å [SrTe₆ octahedron]", "La": "6 Te at 3.27 Å [LaTe₆ octahedron]", "Te1": "2 La at 3.27 Å and 4 Sr (2 at 3.30 and 2 at 3.32 Å)", "Te2": "1 La at 3.27 Å and 5 Sr (4 at 3.30 and 1 at 3.33 Å)"}, "lowest_mixture_of_other_formulas": [{"formula": "SrTe", "space_group": "Fm-3m", "share_of_atoms": 0.75, "formation_energy_eV_per_atom": -2.04, "structure_is_from": "the Materials Project"}, {"formula": "LaTe", "space_group": "Fm-3m", "share_of_atoms": 0.25, "formation_energy_eV_per_atom": -1.842, "structure_is_from": "the Materials Project"}], "energy_above_that_mixture_meV_per_atom": 33}, "structure": {"cell": {"a": 9.352, "b": 13.191, "c": 4.646}, "sites": [["Sr", "2a", 0, 0, 0], ["Sr", "4f", 0.25, 0.25, 0.5], ["La", "2b", 0.5, 0, 0], ["Te", "4h", 0.2537, 0, 0.5], ["Te", "4i", 0, 0.2524, 0]], "relaxed_in": "r²SCAN+rVV10", "before_relaxation": {"source": "a calculated one from the Alexandria database", "space_group": "Cmmm", "cell": {"a": 9.413, "b": 13.279, "c": 4.677}, "sites": [["Sr", "2a", 0, 0, 0], ["Sr", "4f", 0.25, 0.25, 0.5], ["La", "2b", 0.5, 0, 0], ["Te", "4h", 0.2548, 0, 0.5], ["Te", "4i", 0, 0.2531, 0]]}}, "notes_on_the_results": {"notes": ["Through its 6 Te, Sr1 shares edges with 10 Sr and 2 La, and corners with 6 La. Through its 6 Te, Sr2 shares edges with 8 Sr and 4 La, and corners with 6 Sr (Sr–Te–Sr 179°). Through its 6 Te, La shares edges with 10 Sr and 2 La, and corners with 6 Sr.", "No lower state came from starting with parallel or opposed spins. The first, coarse run had moments, which died in the relaxation."], "on_the_method": {"known_error": "On compounds with a large volume per atom in our tests, it missed measured formation enthalpies by 0.06 eV per atom and volumes by 1.7% on average. Its competing phases and elements may have used any of our builds. Put on one zero, their energies agreed within 0.13 meV per atom in nine of ten, but about one magnetic run in fifty ended in another state."}}, "run_times": {"relaxation_and_ground_state": ["The learned potential PET-MAD, first guess at the structure, which DFT may not use (8 atoms): 11 s on 4 vCPUs (AMD EPYC).", "r²SCAN+rVV10 single point, 7 runs (8 atoms): from 10 s (120 k-points, light settings) to 18 s (120 k-points, spin-polarised, light settings) on 4 vCPUs (AMD EPYC), summing to 95 s.", "r²SCAN+rVV10 single point, 4 runs (16 atoms, spin-polarised, light settings): from 7 s to 11 s (both of those: 60 k-points) on 16 vCPUs (AMD EPYC), summing to 39 s.", "r²SCAN+rVV10 relaxation, 3 runs (8 atoms): from 9 s (324 k-points, 4 steps) to 16 s (120 k-points, spin-polarised, 5 steps) on 16 vCPUs (AMD EPYC), summing to 39 s.", "r²SCAN+rVV10 single point with band energies (8 atoms, 144 k-points, bands at 150 k-points): 14 s on 16 vCPUs (AMD EPYC).", "r²SCAN+rVV10 single point with density of states (8 atoms, 105 k-points, 840-point k-mesh for the density of states): 9 s on 16 vCPUs (AMD EPYC).", "r²SCAN+rVV10+SOC single point with density of states (8 atoms, 105 k-points, 840-point k-mesh for the density of states): 45 s on 16 vCPUs (AMD EPYC).", "Together these used 46 vCPU-minutes."]}}